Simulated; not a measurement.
{"formula": "Th", "space_group": "Fm-3m", "property": "phonon-limited electrical resistivity", "method": {"name": "Harmonic phonons and their coupling to the electrons by linear response in PBEsol, with spin–orbit coupling, and then the Boltzmann equation, whose result our own script scales to the converged plasma energy", "program": "dft", "known_error": "In our tests on 16 heavy metals it gave 0.6 to 1.3 times the measured resistivities, and typically 0.85 times."}, "notes": ["The mesh of phonons stands for a supercell 14 Å wide. The electrons' smearing of 0.4 eV, with which the phonons were calculated, can hide a weak charge-density wave. For the sums over the Fermi surface, the phonons and their coupling were interpolated onto a much denser mesh.", "The wire is a square one along an edge of the cubic cell, whose walls scatter every electron diffusely. Wires in other directions may differ: in our two tests on cubic metals, they gave up to 7% more in NiAl, and about twice as much in ReO₃.", "The mean free path isn't scaled to the converged plasma energy, and its convergence with the mesh for the Fermi surface wasn't checked. With an eighth of the points on the mesh for the Fermi surface, the resistivity comes out within 1%, and the wire's differs by under 1%. The full mesh's density of states is within 3% of the converged one. The phonons' own mesh wasn't refined.", "In our tests on 19 superconductors, which were without spin–orbit coupling, λ in PBEsol missed the value inferred from experiment by a factor of 1.4 on average.", "It's in PBEsol since we don't run r²SCAN's linear response with spin–orbit coupling."], "caution": "Some of these results are doubtful; see the notes after them.", "values": {"resistivity_300K_microohm_cm": 11, "resistivity_rise_300K_percent_per_K": 0.34, "resistivity_77K_microohm_cm": 2.4, "resistivity_of_8nm_wire_along_best_of_three_axes_300K_microohm_cm": 21, "current_weighted_mean_free_path_300K_nm": 7.4, "drude_lifetime_300K_fs": 9.9, "electronic_thermal_conductivity_by_wiedemann_franz_300K_W_per_m_K": 66, "plasma_energy_eV": 6.7, "root_mean_square_fermi_speed_1e6_m_per_s": 0.64, "states_of_both_spins_at_fermi_level_per_eV_per_atom": 1.23, "electron_phonon_coupling_lambda": 0.48, "transport_electron_phonon_coupling": 0.43, "phonon_energy_below_which_half_of_the_transport_coupling_lies_meV": 9.4, "phonon_energy_below_which_half_of_the_resistivity_at_77K_lies_meV": 9.1}, "measured": ["The measured resistivity is 15.4 μΩ cm, at 295 K (quoted by Wikipedia).", "A measured resistivity includes scattering by defects, and in a magnet by spins.", "Measured: resistivity 13 μΩ cm (fcc, 298 K).", "Measured: resistivity 15.3 μΩ cm (fcc, 293 K).", "Measured: resistivity 14 μΩ cm (fcc, 298 K)."], "structure": {"cell": {"a": 5.04}, "sites": [["Th", "4a", 0, 0, 0]], "relaxed_in": "r²SCAN", "starting_structure": "a measured one from the Crystallography Open Database"}, "ground_state": {"method": "r²SCAN", "program": "dft", "energy_above_hull_meV_per_atom": 0, "magnetic_order": "none"}, "notes_on_the_results": {"notes": ["The values aren't for the structure given, but for the one to which it relaxes again in PBEsol without spin–orbit coupling, where its volume is 5.6% smaller.", "In μΩ cm, the resistivity is 1207 times the transport coupling, λ_tr, over the square of the plasma energy in eV, times 0.99 for how fully 300 K excites the phonons, and times 0.96 for the rest: the current favours the states that scatter least, and the bands change within kT of the Fermi level. The rise with temperature and the value at 77 K are by Ziman's formula, which at 77 K lay 10 to 80% above the full Boltzmann equation in our tests."]}, "run_times": {"this_property": ["PBEsol single point (1 atom, 7×7×7 k-mesh): 4 s on 4 vCPUs (Intel Xeon Platinum 8488C).", "PBEsol relaxation, 2 runs (1 atom, 4 steps): 4 s (14×14×14 k-mesh) and 4 s (19×19×19 k-mesh) on 4 vCPUs (Intel Xeon 6975P-C).", "PBEsol+SOC DFPT electron–phonon coupling with its ground state, Boltzmann resistivity and Eliashberg equations (1 atom, 12×12×12 k-mesh, 4×4×4 q-mesh, 34×34×34 fine k- and q-mesh): 4.6 min on 16 vCPUs (Intel Xeon).", "Together these used 74 vCPU-minutes."]}}